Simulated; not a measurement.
{"series": "A molecule breaks one of a surface atom's bonds (the proton's relay: none; the surface: β-Si₃N₄(0001) with 6.0 Cl and 6.0 NH per nm²; the site: 1; the bond: to Cl; the atom's end groups: Cl; the atom's bonds to the solid: 3)", "what_changes": "the etchant", "about": "These values are gathered from the members' own records, and the series may have further members that aren't given here. A pair of members is compared in the methods that have both. The methods disagree on it if two put it in opposite orders, each by more than any stated margin, and it's otherwise too close to tell if one is within that margin. Signs are counted likewise. A percentage is null where the mean size is within the margin. Agreement between methods doesn't show that they're right.", "quantities": [{"quantity": "the barrier from the lowest earlier minimum on the surface to the saddle, in eV", "methods_and_checks": ["Plane-wave PAW DFT on slabs in VASP 6.6.1, with no zero-point terms. A learned potential proposed the structures, r²SCAN+rVV10 converged them, and any other method is a single point on those. Where 17 saddles from the same search were set against experiments, mostly for small molecules on silicon and metals, r²SCAN+rVV10's energy from the gas was off by 0.38 eV on average (70% of their mean size), and too low in 16. Against seven measured activation energies of eliminations from silanes, halodisilanes and germanes in the gas, r²SCAN+rVV10 with zero-point terms was off by 0.18 eV on average (8%), and missed our mark on the changes between like reactions (0.28 eV off, or about 100% of their mean size). On those molecules ωB97M-V (7%) and CCSD(T) (5%) met our marks. The highest step of one atom's removal didn't predict the measured activation energies of eight whole etches of Si and SiO₂, and missed our mark. Three of those, all by halogens or their atoms, had a stage for which no path to a stable product was found, and the other five were off by 0.8 eV on average (about 80%). These checks, and any counts of repeated searches, are from calculations in our DFT code, another code. The quickest 26 of 28 steps that were searched afresh in both codes had the same sort of outcome, though in one a search found only a part of the path. Their r²SCAN+rVV10 barriers and other energies differed by a mean 0.018 eV (under 2%), and by at most 0.05 eV but for two reaction energies (0.13 and 0.28 eV), whose searches probably found different products. The other 2 weren't compared. RPBE has no dispersion term, so can put a state that dispersion binds, as it does a large adsorbed molecule, far too high. The methods' agreement is therefore also counted without it. A value “on a cluster” is a hybrid's on the slab, corrected to the named method on a cluster that is cut from it, and so isn't independent of that hybrid's."], "members": [{"member": "HF", "note": "Its own record lists a doubt.", "r²SCAN+rVV10": 1.63, "CCSD(T) on a cluster": 1.96, "HSE06-D3(BJ)": 1.8, "rev-vdW-DF2": 1.53, "RPBE": 1.82, "ωB97M-V on a cluster": 1.79}, {"member": "H₂O", "note": "Its own record lists a doubt.", "r²SCAN+rVV10": 1.3, "CCSD(T) on a cluster": 1.52, "HSE06-D3(BJ)": 1.42, "rev-vdW-DF2": 1.25, "RPBE": 1.79, "ωB97M-V on a cluster": 1.41}], "agreement": {"margin": 0.03, "all methods but CCSD(T) on a cluster and RPBE and ωB97M-V on a cluster": {"on_each_member's_sign": {"agree": 2, "disagree": 0}, "on_each_pair's_order": {"agree": 1, "disagree": 0}}, "all methods": {"on_each_member's_sign": {"agree": 2, "disagree": 0}, "on_each_pair's_order": {"agree": 0, "disagree": 0, "too_close_to_tell": 1}}, "HSE06-D3(BJ) against r²SCAN+rVV10": {"on_each_member's_sign": {"agree": 2, "disagree": 0}, "on_each_pair's_order": {"agree": 1, "disagree": 0}, "mean_difference": 0.145, "mean_absolute_difference_as_percent_of_the_mean_size": 9.9, "mean_absolute_difference_in_changes_between_members_as_percent_of_their_mean_size": 15.2}, "rev-vdW-DF2 against r²SCAN+rVV10": {"on_each_member's_sign": {"agree": 2, "disagree": 0}, "on_each_pair's_order": {"agree": 1, "disagree": 0}, "mean_difference": -0.075, "mean_absolute_difference_as_percent_of_the_mean_size": 5.1, "mean_absolute_difference_in_changes_between_members_as_percent_of_their_mean_size": 15.2}, "CCSD(T) on a cluster against r²SCAN+rVV10": {"on_each_member's_sign": {"agree": 2, "disagree": 0}, "on_each_pair's_order": {"agree": 1, "disagree": 0}, "mean_difference": 0.275, "mean_absolute_difference_as_percent_of_the_mean_size": 18.8, "mean_absolute_difference_in_changes_between_members_as_percent_of_their_mean_size": 33.3}, "RPBE against r²SCAN+rVV10": {"on_each_member's_sign": {"agree": 2, "disagree": 0}, "on_each_pair's_order": {"agree": 0, "disagree": 0, "too_close_to_tell": 1}, "mean_difference": 0.34, "mean_absolute_difference_as_percent_of_the_mean_size": 23.2, "mean_absolute_difference_in_changes_between_members_as_percent_of_their_mean_size": 90.9}, "ωB97M-V on a cluster against r²SCAN+rVV10": {"on_each_member's_sign": {"agree": 2, "disagree": 0}, "on_each_pair's_order": {"agree": 1, "disagree": 0}, "mean_difference": 0.135, "mean_absolute_difference_as_percent_of_the_mean_size": 9.2, "mean_absolute_difference_in_changes_between_members_as_percent_of_their_mean_size": 15.2}}}, {"quantity": "the largest rise on the whole way from the reactants to the products, any desorption included, in eV", "methods_and_checks": ["Plane-wave PAW DFT on slabs in VASP 6.6.1, with no zero-point terms. A learned potential proposed the structures, r²SCAN+rVV10 converged them, and any other method is a single point on those. Where 17 saddles from the same search were set against experiments, mostly for small molecules on silicon and metals, r²SCAN+rVV10's energy from the gas was off by 0.38 eV on average (70% of their mean size), and too low in 16. Against seven measured activation energies of eliminations from silanes, halodisilanes and germanes in the gas, r²SCAN+rVV10 with zero-point terms was off by 0.18 eV on average (8%), and missed our mark on the changes between like reactions (0.28 eV off, or about 100% of their mean size). On those molecules ωB97M-V (7%) and CCSD(T) (5%) met our marks. The highest step of one atom's removal didn't predict the measured activation energies of eight whole etches of Si and SiO₂, and missed our mark. Three of those, all by halogens or their atoms, had a stage for which no path to a stable product was found, and the other five were off by 0.8 eV on average (about 80%). These checks, and any counts of repeated searches, are from calculations in our DFT code, another code. The quickest 26 of 28 steps that were searched afresh in both codes had the same sort of outcome, though in one a search found only a part of the path. Their r²SCAN+rVV10 barriers and other energies differed by a mean 0.018 eV (under 2%), and by at most 0.05 eV but for two reaction energies (0.13 and 0.28 eV), whose searches probably found different products. The other 2 weren't compared. RPBE has no dispersion term, so can put a state that dispersion binds, as it does a large adsorbed molecule, far too high. The methods' agreement is therefore also counted without it. A value “on a cluster” is a hybrid's on the slab, corrected to the named method on a cluster that is cut from it, and so isn't independent of that hybrid's."], "members": [{"member": "HF", "note": "Its own record lists a doubt.", "r²SCAN+rVV10": 1.63, "CCSD(T) on a cluster": 1.96, "HSE06-D3(BJ)": 1.8, "rev-vdW-DF2": 1.53, "RPBE": 1.82, "ωB97M-V on a cluster": 1.79}, {"member": "H₂O", "note": "Its own record lists a doubt.", "r²SCAN+rVV10": 1.3, "CCSD(T) on a cluster": 1.52, "HSE06-D3(BJ)": 1.42, "rev-vdW-DF2": 1.25, "RPBE": 1.84, "ωB97M-V on a cluster": 1.41}], "agreement": {"margin": 0.03, "all methods but CCSD(T) on a cluster and RPBE and ωB97M-V on a cluster": {"on_each_member's_sign": {"agree": 2, "disagree": 0}, "on_each_pair's_order": {"agree": 1, "disagree": 0}}, "all methods": {"on_each_member's_sign": {"agree": 2, "disagree": 0}, "on_each_pair's_order": {"agree": 0, "disagree": 0, "too_close_to_tell": 1}}, "HSE06-D3(BJ) against r²SCAN+rVV10": {"on_each_member's_sign": {"agree": 2, "disagree": 0}, "on_each_pair's_order": {"agree": 1, "disagree": 0}, "mean_difference": 0.145, "mean_absolute_difference_as_percent_of_the_mean_size": 9.9, "mean_absolute_difference_in_changes_between_members_as_percent_of_their_mean_size": 15.2}, "rev-vdW-DF2 against r²SCAN+rVV10": {"on_each_member's_sign": {"agree": 2, "disagree": 0}, "on_each_pair's_order": {"agree": 1, "disagree": 0}, "mean_difference": -0.075, "mean_absolute_difference_as_percent_of_the_mean_size": 5.1, "mean_absolute_difference_in_changes_between_members_as_percent_of_their_mean_size": 15.2}, "CCSD(T) on a cluster against r²SCAN+rVV10": {"on_each_member's_sign": {"agree": 2, "disagree": 0}, "on_each_pair's_order": {"agree": 1, "disagree": 0}, "mean_difference": 0.275, "mean_absolute_difference_as_percent_of_the_mean_size": 18.8, "mean_absolute_difference_in_changes_between_members_as_percent_of_their_mean_size": 33.3}, "RPBE against r²SCAN+rVV10": {"on_each_member's_sign": {"agree": 2, "disagree": 0}, "on_each_pair's_order": {"agree": 0, "disagree": 0, "too_close_to_tell": 1}, "mean_difference": 0.365, "mean_absolute_difference_as_percent_of_the_mean_size": 24.9, "mean_absolute_difference_in_changes_between_members_as_percent_of_their_mean_size": 106.1}, "ωB97M-V on a cluster against r²SCAN+rVV10": {"on_each_member's_sign": {"agree": 2, "disagree": 0}, "on_each_pair's_order": {"agree": 1, "disagree": 0}, "mean_difference": 0.135, "mean_absolute_difference_as_percent_of_the_mean_size": 9.2, "mean_absolute_difference_in_changes_between_members_as_percent_of_their_mean_size": 15.2}}}, {"quantity": "the saddle's energy from the gas, in eV", "methods_and_checks": ["Plane-wave PAW DFT on slabs in VASP 6.6.1, with no zero-point terms. A learned potential proposed the structures, r²SCAN+rVV10 converged them, and any other method is a single point on those. Where 17 saddles from the same search were set against experiments, mostly for small molecules on silicon and metals, r²SCAN+rVV10's energy from the gas was off by 0.38 eV on average (70% of their mean size), and too low in 16. Against seven measured activation energies of eliminations from silanes, halodisilanes and germanes in the gas, r²SCAN+rVV10 with zero-point terms was off by 0.18 eV on average (8%), and missed our mark on the changes between like reactions (0.28 eV off, or about 100% of their mean size). On those molecules ωB97M-V (7%) and CCSD(T) (5%) met our marks. The highest step of one atom's removal didn't predict the measured activation energies of eight whole etches of Si and SiO₂, and missed our mark. Three of those, all by halogens or their atoms, had a stage for which no path to a stable product was found, and the other five were off by 0.8 eV on average (about 80%). These checks, and any counts of repeated searches, are from calculations in our DFT code, another code. The quickest 26 of 28 steps that were searched afresh in both codes had the same sort of outcome, though in one a search found only a part of the path. Their r²SCAN+rVV10 barriers and other energies differed by a mean 0.018 eV (under 2%), and by at most 0.05 eV but for two reaction energies (0.13 and 0.28 eV), whose searches probably found different products. The other 2 weren't compared. RPBE has no dispersion term, so can put a state that dispersion binds, as it does a large adsorbed molecule, far too high. The methods' agreement is therefore also counted without it. A value “on a cluster” is a hybrid's on the slab, corrected to the named method on a cluster that is cut from it, and so isn't independent of that hybrid's."], "members": [{"member": "HF", "note": "Its own record lists a doubt.", "r²SCAN+rVV10": 1.43, "CCSD(T) on a cluster": 1.83, "HSE06-D3(BJ)": 1.63, "rev-vdW-DF2": 1.36, "RPBE": 1.82, "ωB97M-V on a cluster": 1.64}, {"member": "H₂O", "note": "Its own record lists a doubt.", "r²SCAN+rVV10": 1.13, "CCSD(T) on a cluster": 1.37, "HSE06-D3(BJ)": 1.27, "rev-vdW-DF2": 1.1, "RPBE": 1.84, "ωB97M-V on a cluster": 1.26}], "agreement": {"margin": 0.03, "all methods but CCSD(T) on a cluster and RPBE and ωB97M-V on a cluster": {"on_each_member's_sign": {"agree": 2, "disagree": 0}, "on_each_pair's_order": {"agree": 1, "disagree": 0}}, "all methods": {"on_each_member's_sign": {"agree": 2, "disagree": 0}, "on_each_pair's_order": {"agree": 0, "disagree": 0, "too_close_to_tell": 1}}, "HSE06-D3(BJ) against r²SCAN+rVV10": {"on_each_member's_sign": {"agree": 2, "disagree": 0}, "on_each_pair's_order": {"agree": 1, "disagree": 0}, "mean_difference": 0.17, "mean_absolute_difference_as_percent_of_the_mean_size": 13.3, "mean_absolute_difference_in_changes_between_members_as_percent_of_their_mean_size": 20.0}, "rev-vdW-DF2 against r²SCAN+rVV10": {"on_each_member's_sign": {"agree": 2, "disagree": 0}, "on_each_pair's_order": {"agree": 1, "disagree": 0}, "mean_difference": -0.05, "mean_absolute_difference_as_percent_of_the_mean_size": 3.9, "mean_absolute_difference_in_changes_between_members_as_percent_of_their_mean_size": 13.3}, "CCSD(T) on a cluster against r²SCAN+rVV10": {"on_each_member's_sign": {"agree": 2, "disagree": 0}, "on_each_pair's_order": {"agree": 1, "disagree": 0}, "mean_difference": 0.32, "mean_absolute_difference_as_percent_of_the_mean_size": 25.0, "mean_absolute_difference_in_changes_between_members_as_percent_of_their_mean_size": 53.3}, "RPBE against r²SCAN+rVV10": {"on_each_member's_sign": {"agree": 2, "disagree": 0}, "on_each_pair's_order": {"agree": 0, "disagree": 0, "too_close_to_tell": 1}, "mean_difference": 0.55, "mean_absolute_difference_as_percent_of_the_mean_size": 43.0, "mean_absolute_difference_in_changes_between_members_as_percent_of_their_mean_size": 106.7}, "ωB97M-V on a cluster against r²SCAN+rVV10": {"on_each_member's_sign": {"agree": 2, "disagree": 0}, "on_each_pair's_order": {"agree": 1, "disagree": 0}, "mean_difference": 0.17, "mean_absolute_difference_as_percent_of_the_mean_size": 13.3, "mean_absolute_difference_in_changes_between_members_as_percent_of_their_mean_size": 26.7}}}, {"quantity": "the adsorption energy, in eV", "methods_and_checks": ["Plane-wave PAW DFT on slabs in VASP 6.6.1, with no zero-point terms. A learned potential proposed the structures, r²SCAN+rVV10 converged them, and any other method is a single point on those. Where 17 saddles from the same search were set against experiments, mostly for small molecules on silicon and metals, r²SCAN+rVV10's energy from the gas was off by 0.38 eV on average (70% of their mean size), and too low in 16. Against seven measured activation energies of eliminations from silanes, halodisilanes and germanes in the gas, r²SCAN+rVV10 with zero-point terms was off by 0.18 eV on average (8%), and missed our mark on the changes between like reactions (0.28 eV off, or about 100% of their mean size). On those molecules ωB97M-V (7%) and CCSD(T) (5%) met our marks. The highest step of one atom's removal didn't predict the measured activation energies of eight whole etches of Si and SiO₂, and missed our mark. Three of those, all by halogens or their atoms, had a stage for which no path to a stable product was found, and the other five were off by 0.8 eV on average (about 80%). These checks, and any counts of repeated searches, are from calculations in our DFT code, another code. The quickest 26 of 28 steps that were searched afresh in both codes had the same sort of outcome, though in one a search found only a part of the path. Their r²SCAN+rVV10 barriers and other energies differed by a mean 0.018 eV (under 2%), and by at most 0.05 eV but for two reaction energies (0.13 and 0.28 eV), whose searches probably found different products. The other 2 weren't compared. RPBE has no dispersion term, so can put a state that dispersion binds, as it does a large adsorbed molecule, far too high. The methods' agreement is therefore also counted without it. A value “on a cluster” is a hybrid's on the slab, corrected to the named method on a cluster that is cut from it, and so isn't independent of that hybrid's."], "members": [{"member": "HF", "note": "Its own record lists a doubt.", "r²SCAN+rVV10": -0.2, "CCSD(T) on a cluster": -0.13, "HSE06-D3(BJ)": -0.17, "rev-vdW-DF2": -0.17, "RPBE": 0.0, "ωB97M-V on a cluster": -0.15}, {"member": "H₂O", "note": "Its own record lists a doubt.", "r²SCAN+rVV10": -0.17, "CCSD(T) on a cluster": -0.16, "HSE06-D3(BJ)": -0.16, "rev-vdW-DF2": -0.15, "RPBE": 0.05, "ωB97M-V on a cluster": -0.15}], "agreement": {"margin": 0.03, "all methods but CCSD(T) on a cluster and RPBE and ωB97M-V on a cluster": {"on_each_member's_sign": {"agree": 2, "disagree": 0}, "on_each_pair's_order": {"agree": 0, "disagree": 0, "too_close_to_tell": 1}}, "all methods": {"on_each_member's_sign": {"agree": 0, "disagree": 1, "too_close_to_tell": 1}, "on_each_pair's_order": {"agree": 0, "disagree": 0, "too_close_to_tell": 1}}, "HSE06-D3(BJ) against r²SCAN+rVV10": {"on_each_member's_sign": {"agree": 2, "disagree": 0}, "on_each_pair's_order": {"agree": 0, "disagree": 0, "too_close_to_tell": 1}, "mean_difference": 0.02, "mean_absolute_difference_as_percent_of_the_mean_size": 10.8, "mean_absolute_difference_in_changes_between_members_as_percent_of_their_mean_size": null}, "rev-vdW-DF2 against r²SCAN+rVV10": {"on_each_member's_sign": {"agree": 2, "disagree": 0}, "on_each_pair's_order": {"agree": 0, "disagree": 0, "too_close_to_tell": 1}, "mean_difference": 0.025, "mean_absolute_difference_as_percent_of_the_mean_size": 13.5, "mean_absolute_difference_in_changes_between_members_as_percent_of_their_mean_size": null}, "CCSD(T) on a cluster against r²SCAN+rVV10": {"on_each_member's_sign": {"agree": 2, "disagree": 0}, "on_each_pair's_order": {"agree": 0, "disagree": 0, "too_close_to_tell": 1}, "mean_difference": 0.04, "mean_absolute_difference_as_percent_of_the_mean_size": 21.6, "mean_absolute_difference_in_changes_between_members_as_percent_of_their_mean_size": null}, "RPBE against r²SCAN+rVV10": {"on_each_member's_sign": {"agree": 0, "disagree": 1, "too_close_to_tell": 1}, "on_each_pair's_order": {"agree": 0, "disagree": 0, "too_close_to_tell": 1}, "mean_difference": 0.21, "mean_absolute_difference_as_percent_of_the_mean_size": 113.5, "mean_absolute_difference_in_changes_between_members_as_percent_of_their_mean_size": null}, "ωB97M-V on a cluster against r²SCAN+rVV10": {"on_each_member's_sign": {"agree": 2, "disagree": 0}, "on_each_pair's_order": {"agree": 0, "disagree": 0, "too_close_to_tell": 1}, "mean_difference": 0.035, "mean_absolute_difference_as_percent_of_the_mean_size": 18.9, "mean_absolute_difference_in_changes_between_members_as_percent_of_their_mean_size": null}}}, {"quantity": "the reaction energy, in eV", "methods_and_checks": ["Plane-wave PAW DFT on slabs in VASP 6.6.1, with no zero-point terms. A learned potential proposed the structures, r²SCAN+rVV10 converged them, and any other method is a single point on those. Where 17 saddles from the same search were set against experiments, mostly for small molecules on silicon and metals, r²SCAN+rVV10's energy from the gas was off by 0.38 eV on average (70% of their mean size), and too low in 16. Against seven measured activation energies of eliminations from silanes, halodisilanes and germanes in the gas, r²SCAN+rVV10 with zero-point terms was off by 0.18 eV on average (8%), and missed our mark on the changes between like reactions (0.28 eV off, or about 100% of their mean size). On those molecules ωB97M-V (7%) and CCSD(T) (5%) met our marks. The highest step of one atom's removal didn't predict the measured activation energies of eight whole etches of Si and SiO₂, and missed our mark. Three of those, all by halogens or their atoms, had a stage for which no path to a stable product was found, and the other five were off by 0.8 eV on average (about 80%). These checks, and any counts of repeated searches, are from calculations in our DFT code, another code. The quickest 26 of 28 steps that were searched afresh in both codes had the same sort of outcome, though in one a search found only a part of the path. Their r²SCAN+rVV10 barriers and other energies differed by a mean 0.018 eV (under 2%), and by at most 0.05 eV but for two reaction energies (0.13 and 0.28 eV), whose searches probably found different products. The other 2 weren't compared. RPBE has no dispersion term, so can put a state that dispersion binds, as it does a large adsorbed molecule, far too high. The methods' agreement is therefore also counted without it. A value “on a cluster” is a hybrid's on the slab, corrected to the named method on a cluster that is cut from it, and so isn't independent of that hybrid's."], "members": [{"member": "HF", "note": "Its own record lists a doubt.", "r²SCAN+rVV10": -0.63, "CCSD(T) on a cluster": -0.56, "HSE06-D3(BJ)": -0.46, "rev-vdW-DF2": -0.54, "RPBE": -0.74, "ωB97M-V on a cluster": -0.53}, {"member": "H₂O", "note": "Its own record lists a doubt.", "r²SCAN+rVV10": -0.24, "CCSD(T) on a cluster": -0.21, "HSE06-D3(BJ)": -0.11, "rev-vdW-DF2": -0.18, "RPBE": -0.25, "ωB97M-V on a cluster": -0.17}], "agreement": {"margin": 0.03, "all methods but CCSD(T) on a cluster and RPBE and ωB97M-V on a cluster": {"on_each_member's_sign": {"agree": 2, "disagree": 0}, "on_each_pair's_order": {"agree": 1, "disagree": 0}}, "all methods": {"on_each_member's_sign": {"agree": 2, "disagree": 0}, "on_each_pair's_order": {"agree": 1, "disagree": 0}}, "HSE06-D3(BJ) against r²SCAN+rVV10": {"on_each_member's_sign": {"agree": 2, "disagree": 0}, "on_each_pair's_order": {"agree": 1, "disagree": 0}, "mean_difference": 0.15, "mean_absolute_difference_as_percent_of_the_mean_size": 34.5, "mean_absolute_difference_in_changes_between_members_as_percent_of_their_mean_size": 10.3}, "rev-vdW-DF2 against r²SCAN+rVV10": {"on_each_member's_sign": {"agree": 2, "disagree": 0}, "on_each_pair's_order": {"agree": 1, "disagree": 0}, "mean_difference": 0.075, "mean_absolute_difference_as_percent_of_the_mean_size": 17.2, "mean_absolute_difference_in_changes_between_members_as_percent_of_their_mean_size": 7.7}, "CCSD(T) on a cluster against r²SCAN+rVV10": {"on_each_member's_sign": {"agree": 2, "disagree": 0}, "on_each_pair's_order": {"agree": 1, "disagree": 0}, "mean_difference": 0.05, "mean_absolute_difference_as_percent_of_the_mean_size": 11.5, "mean_absolute_difference_in_changes_between_members_as_percent_of_their_mean_size": 10.3}, "RPBE against r²SCAN+rVV10": {"on_each_member's_sign": {"agree": 2, "disagree": 0}, "on_each_pair's_order": {"agree": 1, "disagree": 0}, "mean_difference": -0.06, "mean_absolute_difference_as_percent_of_the_mean_size": 13.8, "mean_absolute_difference_in_changes_between_members_as_percent_of_their_mean_size": 25.6}, "ωB97M-V on a cluster against r²SCAN+rVV10": {"on_each_member's_sign": {"agree": 2, "disagree": 0}, "on_each_pair's_order": {"agree": 1, "disagree": 0}, "mean_difference": 0.085, "mean_absolute_difference_as_percent_of_the_mean_size": 19.5, "mean_absolute_difference_in_changes_between_members_as_percent_of_their_mean_size": 7.7}}}]}